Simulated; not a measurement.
{"formula": "Hf3VMn8", "space_group": "P3m1", "property": "magnetic ground state among collinear orders", "method": {"name": "r²SCAN", "program": "dft", "known_error": "On metals of V to Ni other than oxides and halides in our tests, it told rightly whether a magnet has a net moment or is an antiferromagnet in 82 of 96, made strong magnets' net moments 14% too large on average, and gave moments to 13 of 22 that have no magnetic order. Its competing phases and elements may have used any of our builds. Put on one zero, their energies agreed within 0.13 meV per atom in nine of ten, but about one magnetic run in fifty ended in another state."}, "notes": ["The moments are spins alone, and a site's is that within a sphere whose radius is about 0.4 of its atom's shortest bond.", "A label such as Hf1 counts that element's sites, in the structure's order.", "The values with spin–orbit coupling rest on a further run, with no atom moved and the spins started along c. All the others leave it out.", "Plain r²SCAN's moments in the antiferromagnetic metals that we tested were about right where the measured ones are large, but 1 to 2 μB too high where those are about 2 μB or less. Plain r²SCAN also gives moments, small or large, to many metals that have no magnetic order.", "r²SCAN's large moments on Mn made several metals' volumes over 5% too large in our tests."], "caution": "Some of these results are doubtful; see the notes after them.", "values": {"magnetic_order": "antiferromagnetic", "kind_of_order_is_decided_in_this_method": true, "net_moment_μB_per_formula_unit": 0.0, "site_moments_μB": {"Hf1": [0.12, -0.12], "Hf2": [0.24, -0.24], "Hf3": [0.13, -0.13], "V": [2.05, -2.05], "Mn1": [3.09, -3.09], "Mn2": [3.09, -3.09], "Mn3": [3.1, -3.1, 3.05, -3.05], "Mn4": [3.18, -3.18, 3.05, -3.05]}, "with_spin_orbit": {"sizes_of_spin_moments_μB": {"Hf": {"from": 0.12, "to": 0.24}, "V": 2.05, "Mn": {"from": 3.04, "to": 3.18}}}, "without_it_on_the_same_k_points": {"sizes_of_spin_moments_μB": {"Hf": {"from": 0.12, "to": 0.24}, "V": 2.05, "Mn": {"from": 3.04, "to": 3.18}}}, "list_of_orders": [{"order": "the ground state's order (spins opposed in all of the Mn2–Mn4 pairs at 2.50 Å, all of the Mn2–Mn3 pairs at 2.50 Å, all of the Mn1–Mn4 pairs at 2.52 Å, all of the Mn1–Mn3 pairs at 2.53 Å and 2/3 of the Mn3–Mn3 pairs at 2.54 Å)", "energy_meV_per_magnetic_atom": -4.5}, {"order": "spins opposed in all of the Mn2–Mn4 pairs at 2.50 Å, all of the Mn2–Mn3 pairs at 2.50 Å, all of the Mn1–Mn4 pairs at 2.52 Å, all of the Mn1–Mn3 pairs at 2.53 Å and none of the Mn3–Mn3 pairs at 2.54 Å", "energy_meV_per_magnetic_atom": 0}, {"order": "spins opposed in all of the Mn2–Mn4 pairs at 2.50 Å, 2/3 of the Mn2–Mn3 pairs at 2.50 Å, all of the Mn1–Mn4 pairs at 2.52 Å, 2/3 of the Mn1–Mn3 pairs at 2.53 Å and 2/3 of the Mn3–Mn3 pairs at 2.54 Å", "energy_meV_per_magnetic_atom": 28}, {"order": "Mn opposed to V (2.6 μB on V)", "energy_meV_per_magnetic_atom": 133}]}, "structure": {"cell": {"a": 5.116, "c": 8.171}, "sites": [["Hf", "1a", 0, 0, 0], ["Hf", "1a", 0, 0, 0.3682], ["Hf", "1b", "1/3", "2/3", 0.5137], ["V", "1b", "1/3", "2/3", 0.8719], ["Mn", "1c", "2/3", "1/3", 0.4379], ["Mn", "1c", "2/3", "1/3", 0.9365], ["Mn", "3d", 0.4952, 0.5048, 0.1848], ["Mn", "3d", 0.8376, 0.1624, 0.6899]], "relaxed_in": "r²SCAN", "starting_structure": "a calculated one, made by putting other elements into a structure from the Materials Project or the Crystallography Open Database and relaxing it with the learned potential PET-OMat"}, "ground_state": {"method": "r²SCAN", "program": "dft", "energy_above_hull_meV_per_atom": 49}, "notes_on_the_results": {"notes": ["By their coarse meshes of k-points, the list's energies can be several meV off.", "Spins are opposed in 2/3 of the Mn3–Mn3 pairs at 2.48 Å and in 2/3 of the Mn4–Mn4 pairs at 2.49 Å.", "This is the lowest state found from 74 collinear starts. The list's distances and energies, per V or Mn atom, are from rougher runs with fewer k-points, on the structure relaxed from parallel spins. With the two compared states relaxed and with the full k-points, this state lies 42 meV per V or Mn atom below the state that parallel spins led to. Some spins of a parallel start turned over by themselves, so there is no relaxed parallel state to compare with. The list leaves out further states, from +43 up.", "In its magnetic order, a distortion strains the crystal by up to 1.2% and shifts atoms by up to 0.08 Å, which is averaged out in the structure that is given."]}}